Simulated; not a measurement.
{"formula": "PuVF6", "space_group": "P-1", "property": "effective masses", "method": {"name": "r²SCAN+U without spin–orbit coupling or phonons, as the bare bands' conductivity masses, averaged over each edge's carriers at 300 K", "program": "The DFT code and BoltzTraP2 26.3.1"}, "notes": ["A carrier's mass is the harmonic mean over directions.", "The distance to the next band is the least at one k-point, among the states within 0.1 eV of the edge.", "A density-of-states mass is that of one band with both spins which would hold as many carriers.", "The moments are held in their order, which a real crystal may have lost at 300 K. Another order, even of nearly the same energy, can halve or double a heavy mass.", "Values are capped at 50 mₑ. A heavier mass is only rough, and the interpolation's noise can make it far too light.", "These masses can depend strongly on the U, and with the same U two codes differed by a quarter in one of our tests. Real carriers in such a crystal may hop as small polarons, which are left out.", "In reality an actinide's 5f bands are much changed by spin–orbit coupling and by correlation, which are left out, so the figures for any edge that is made of them are only a rough guide.", "Coordinates of k are in the reciprocal axes of the conventional cell.", "The remaining notes are on the crystal's structure and ground state.", "A partly filled 5f shell has several states in r²SCAN, and a calculation can end in one that is up to 0.1 eV per atom above the lowest, with another gap and another ranking of the magnetic orders. An order of the 5f electrons can distort a crystal far more here than it really does: in our tests it strained a cubic one by 3.5%.", "r²SCAN puts the filled 5f levels of plutonium too high and the empty ones too low, so the real gap may be much wider than r²SCAN's, as it was by 1.5 to 2 eV in our tests of three dioxides.", "The ground state's two gaps alone don't show whether spin–orbit coupling has inverted the bands.", "With spin–orbit coupling a gap in r²SCAN+U is usually too narrow, unless the bands are inverted, so it needn't be nearer the real one than the gap without.", "r²SCAN+U can choose the wrong magnetic order, or give one to a crystal that really has none."], "caution": "Some of these results are doubtful; see the notes after them.", "structure": {"cell": {"a": 4.328, "b": 5.17, "c": 5.419, "alpha": 74.97, "beta": 70.42, "gamma": 82.96}, "sites": [["Pu", "1a", 0, 0, 0], ["V", "1h", 0.5, 0.5, 0.5], ["F", "2i", 0.1738, 0.2574, 0.5506], ["F", "2i", 0.2044, 0.6727, 0.768], ["F", "2i", 0.4535, 0.7827, 0.1743]], "relaxed_in": "r²SCAN+U (U = 1 eV on V)", "starting_structure": "a calculated one from the Alexandria database"}, "values": {"electron_mass_mₑ": 15, "electron_masses_by_direction_mₑ": {"at 9° from a": 7.4, "at 8° from [011]": 18, "at 10° from [01−1]": "over 50"}, "electron_density_of_states_mass_mₑ": 12, "effective_density_of_conduction_states_at_300_K_per_cm3": 1e+21, "conduction_bottom_at": "zone-boundary point k = (0.5, 0, 0.5)", "distance_to_the_next_conduction_band_of_its_spin_eV": 0.5, "distance_to_the_conduction_bottom_of_the_other_spin_eV": 1.31, "hole_mass_mₑ": "over 50", "hole_masses_by_direction_mₑ": {"at 14° from [11−1]": 36, "at 15° from a": "over 50", "at 17° from [011]": "over 50"}, "hole_density_of_states_mass_mₑ": 16, "effective_density_of_valence_states_at_300_K_per_cm3": 1.6e+21, "valence_top_at": "zone-boundary point k = (0.5, 0.5, 0.5)", "distance_to_the_next_valence_band_of_its_spin_eV": 0.08, "distance_to_the_valence_top_of_the_other_spin_eV": "over 3"}, "ground_state": {"method": "r²SCAN+U", "program": "dft", "energy_above_hull_meV_per_atom": 68, "magnetic_order": "ferromagnetic", "kind_of_order_is_decided_in_this_method": false}, "notes_on_the_results": {"notes": ["Spin–orbit coupling, which is left out, takes much of r²SCAN+U's gap, so the real masses may be far from these, and even several times lighter.", "Electrons, whose edge lies at the zone-boundary point k = (0.5, 0, 0.5): 7.41 mₑ at 9° from a, 18.0 at 8° from [011] and 240 at 10° from [01−1], with a harmonic mean of 15.4. Their density-of-states mass, that of one band with both spins which would hold as many carriers as all their valleys do, is 11.8 mₑ. At the edge's own wavevector, the next band of its spin lies 0.66 eV higher. Among the states within 0.1 eV of the edge, that vertical distance falls to about 0.50 eV. The other spin's edge lies about 1.31 eV higher.", "Holes, whose edge lies at the zone-boundary point k = (0.5, 0.5, 0.5): 35.6 mₑ at 14° from [11−1], 67 at 15° from a and 220 at 17° from [011], with a harmonic mean of 63. Their density-of-states mass, that of one band with both spins which would hold as many carriers as all their valleys do, is 15.7 mₑ. At the edge's own wavevector, the next band of its spin lies 0.16 eV lower. Among the states within 0.1 eV of the edge, that vertical distance falls to about 0.08 eV. The other spin's edge lies about 4.54 eV lower.", "HSE06 puts the conduction bottom at zone-boundary point k = (0.5, 0.5, 0), so the electrons' masses may differ from these.", "The gap of these bands, 0.53 eV, is well under HSE06's, 2.70, so their edges may be other states than the real ones, or have other shapes.", "The real crystal may be a metal, without these band edges.", "The remaining notes are on the crystal's structure and ground state.", "The crystal's relaxation moved far from the starting structure.", "The crystal's relaxation began in space group Fm-3m with 8 atoms in the primitive cell, and didn't keep that symmetry.", "The ground state's moments on plutonium are the spins alone, without the orbital moments that spin–orbit coupling brings. The real moments on plutonium, and their order, may be quite different, or they may vanish.", "The magnetic order is undecided, since an opposed order that is relaxed from the starting structure is too close to parallel spins to rank.", "A state with opposed spins, in a cell of another shape, lies about as low, and the real crystal may be in it."], "on_the_method": {"known_error": "We have no test on magnets or on bands as narrow as its electrons' and holes', whose masses depend strongly on the functional and the U, and whose real carriers often hop as small polarons."}}, "run_times": {"this_property": ["r²SCAN+U single point with band energies, 4 runs (8 atoms, 360 k-points, spin-polarised): from 50 s (bands at 282 k-points) to 85 s (bands at 320 k-points) on 16 vCPUs (Intel Xeon), summing to 4.0 min.", "BoltzTraP2, band interpolation and Boltzmann transport (8 atoms, 3 bands, 364 irreducible k-points): 5 s on 4 vCPUs (AMD EPYC).", "Together these used 64 vCPU-minutes."]}}